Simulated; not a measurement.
{"formula": "AmTiSiO5", "space_group": "Cc", "property": "band gap", "method": {"name": "HSE06, without phonons or spin–orbit coupling", "program": "our DFT code", "known_error": "We have no test on such magnets, and in our tests on four magnetic dioxides of actinides HSE06 missed the measured gap by 0.3 eV on average."}, "notes": ["With americium this gap may depend on the code: in our one test, of its diiodide, VASP's was 0.4 eV narrower than our DFT code's.", "HSE06 can hold up moments and open a false gap in a compound that is really a metal, as many with one d electron or a mixed valence are.", "Spin–orbit coupling, which is left out, splits a partly filled f shell, and may change this gap markedly.", "Coordinates of k are in the reciprocal axes of the conventional cell.", "The remaining notes are on the crystal's structure and ground state.", "Nearly all the compounds of Am from which the hull is built are copies of like elements' compounds, so a missing competing phase is likelier than usual.", "A partly filled 5f shell has several states in r²SCAN, and a calculation can end in one that is up to 0.1 eV per atom above the lowest, with another gap and another ranking of the magnetic orders. An order of the 5f electrons can distort a crystal far more here than it really does: in our tests it strained a cubic one by 3.5%. In our tests against measurement, r²SCAN bound trivalent americium too weakly, by about 0.8 eV for each Am atom, and tetravalent by 0.4. So it can make americium divalent where it really isn't.", "The ground state's moments on americium are the spins alone, without the orbital moments that spin–orbit coupling brings. In trivalent americium, the usual kind, the orbital moment cancels the spin, so americium may really have no moment.", "r²SCAN puts the filled 5f levels of americium too high and the empty ones too low, so the real gap may be much wider than r²SCAN's, as it was by 1.5 to 2 eV in our tests of three dioxides.", "r²SCAN+U can choose the wrong magnetic order, or give one to a crystal that really has none."], "caution": "The crystal's structure or ground state is in some doubt; see the notes after the results.", "structure": {"cell": {"a": 6.664, "b": 9.005, "c": 7.039, "beta": 112.85}, "sites": [["Am", "4a", 0, 0.1643, 0], ["Ti", "4a", 0.0087, 0.4963, 0.2729], ["Si", "4a", 0.0063, 0.1819, 0.5217], ["O", "4a", 0.0084, 0.4233, 0.0219], ["O", "4a", 0.1086, 0.2826, 0.3888], ["O", "4a", 0.1819, 0.0719, 0.6897], ["O", "4a", 0.3277, 0.4311, 0.8605], ["O", "4a", 0.4002, 0.2122, 0.1479]], "relaxed_in": "r²SCAN+U (U = 1.4 eV on Ti)", "starting_structure": "a guess, made by putting other elements into another crystal's structure, with its cell estimated from like compounds, by learned potentials and a fit to DFT's volumes"}, "values": {"band_gap_eV": 1.07, "gap_type": "indirect", "valence_top_at": "zone-boundary point k = (0.5, 0.5, 0)", "conduction_bottom_at": "zone-boundary point k = (0.5, 0.5, −0.5)", "least_direct_gap_eV": 1.1, "least_direct_gap_at": "zone-boundary point k = (0.5, 0.5, 0)", "band_gap_with_spin_orbit_eV": null, "sizes_of_the_largest_moments_within_atomic_spheres_μB": {"Am": 5.53, "Ti": 0.58}}, "ground_state": {"method": "r²SCAN+U", "program": "our DFT code", "energy_above_hull_meV_per_atom": 0, "band_gap_eV": 0.38, "band_gap_with_spin_orbit_eV": 0.38, "magnetic_order": "antiferromagnetic", "kind_of_order_is_decided_in_this_method": false}, "notes_on_the_results": {"notes": ["HSE06 with spin–orbit coupling isn't set up here for magnets. The change that the coupling makes in r²SCAN+U would leave a gap of 1.08 eV, but what it does to this partly filled shell there needn't hold in HSE06.", "The remaining notes are on the crystal's structure and ground state.", "The crystal's relaxation began in space group C2/c with 16 atoms in the primitive cell, and didn't keep that symmetry.", "The magnetic order is undecided, since the lowest states are too close to rank with confidence.", "The gap depends on the order: in r²SCAN+U and on the same k-points, another state, with a net moment of 7.0 μB per formula unit, has a gap that is 0.16 eV narrower."]}, "run_times": {"this_property": ["Our DFT code, HSE06 single point with band energies, 2 runs (16 atoms, 48 k-points, bands at 5 k-points, spin-polarised): 12 to 21 min each on 16 vCPUs (Intel Xeon).", "Our DFT code, PBEsol+U single point, 2 runs (16 atoms, 18 k-points, spin-polarised): 29 s to 4.8 min each on 4 vCPUs (Intel Xeon).", "Our DFT code, PBEsol+U search for the lowest filling of the orbitals (16 atoms, 18 k-points, spin-polarised, light settings): 4.6 min on 4 vCPUs (Intel Xeon).", "Together these used 9.3 vCPU-hours."]}}